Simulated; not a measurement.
{"title": "The residual resistivity of HfN (rock salt) with vacancies on sites of N, 5.8 for each 100 of all its sites, which is 12% of its N sites", "composition, at.%": {"Hf": 53.1, "N": 46.9}, "the perfect crystal": "HfN (rock salt), Fm-3m (225)", "series": ["The residual resistivity of HfN (rock salt) with vacancies on sites of N", "The residual resistivity of HfN (rock salt) with defects, about 6 for each 100 of all the crystal's sites", "The residual resistivity of nitrides with vacancies on sites of N, about 6 for each 100 of all the crystal's sites"], "method": "The Kubo–Greenwood formula, summed by our own script on the levels and velocities of plane-wave PAW DFT in VASP 6.6.1, in r²SCAN, PBEsol and LDA, all on structures that PBEsol relaxed at 520 eV on 2×2×2 k-points. Each method has one self-consistent run on each cell, on 8 other inequivalent k-points, at 400 eV, with a Gaussian smearing of 0.1 eV and the PBE PAW datasets N and Hf_pv. The runs have no spin, and no moments were tried. A periodic cell conducts perfectly by itself, so each one's conductivity, as a mean over directions, was summed with an added scattering rate η of 0.1 to 0.5 eV (a Lorentzian's half width), and fitted to 1/(ρ + aη) + cη. The result is the cells' mean ρ, and the extrapolation is our own. The atoms are at rest, so it leaves out phonons, as well as grain boundaries, surfaces, spin–orbit coupling and localisation beyond the cell.", "structures found by": "Three supercells of different shapes each had 104 Hf and 104 N sites. In each, 12 random N atoms were taken out. Each cell was shaken and relaxed on the learned potential PET-MAD, and PBEsol then relaxed its atoms and its cell. The disorder is frozen in, and wasn't annealed. We didn't calculate whether the crystal would hold so much, or would hold it in this form, so a real film may instead have other defects, clusters or a second phase.", "our tests": "We compared about 680 of our results with about 3 defects for each 100 sites, in PBEsol, with the dilute limit by another method and program, which they needn't match exactly. In hosts with ample carriers, about 530 defects with no spin gave a median of 0.99 times that limit, with four fifths between 0.78 and 1.22 times, and all between 0.3 and 2.5. Another 70 weak scatterers, whose limit is under 5 µΩ·cm, gave 0.8 to 2.3 times, and 34 that were run with spin 0.2 to 1.9. In semimetals and other hosts with few carriers, 46 gave 0.1 to 3.3 times. That leaves out the cases that we call unresolved and ten whose guests lay in another place, and no larger amount was compared. The functionals share these errors, so their spread is no bound on them.", "lab check": "This method narrowly passed its lab check on crystals. r²SCAN (or PBEsol, for three with moments) was off by a factor of 1.32 on average, where our limit for passing is 1.35, against the measured residual resistivities of 21 crystals with 2 to 26% of vacancies or solutes. It gave 0.6 to 1.3 times the measured value, but 3.5 times for one nitride whose perfect crystal is unstable. It put in the right order all ten pairs that differ only in amount, and whose measured values differ by over 20%. None had interstitials or exchanged atoms, and none was of NiAl, TiN, Ru, Mo, Rh or Ir.", "results": {"r²SCAN": {"the residual resistivity, in µΩ·cm": 70.3, "the same from each cell alone, µΩ·cm": [71.5, 67.7, 71.6], "the same from η of 0.2 to 0.6 eV, µΩ·cm": 73.0, "the same for the perfect crystal, which should give zero, µΩ·cm": 0.1, "states at the Fermi level, per eV and atom": 0.31, "the perfect crystal's states there": 0.28}, "PBEsol": {"the residual resistivity, in µΩ·cm": 67.6, "the same from each cell alone, µΩ·cm": [68.9, 65.3, 68.5], "the same from η of 0.2 to 0.6 eV, µΩ·cm": 70.3, "the same for the perfect crystal, which should give zero, µΩ·cm": 0.1, "states at the Fermi level, per eV and atom": 0.32, "the perfect crystal's states there": 0.29}, "LDA": {"the residual resistivity, in µΩ·cm": 66.8, "the same from each cell alone, µΩ·cm": [68.8, 64.1, 67.6], "the same from η of 0.2 to 0.6 eV, µΩ·cm": 69.6, "the same for the perfect crystal, which should give zero, µΩ·cm": 0.1, "states at the Fermi level, per eV and atom": 0.32, "the perfect crystal's states there": 0.29}}, "the methods' range, as % of their mean": 5, "the resistivity over the number of defects for each 100 of all the sites, µΩ·cm": {"r²SCAN": 12, "PBEsol": 12, "LDA": 12}, "each element's rough share of the states at the Fermi level within the atoms' spheres, in r²SCAN, %": {"Hf": 85, "N": 15}, "the relaxed cells, in PBEsol": {"density, g/cm³": 14.0, "the perfect crystal's density, g/cm³": 14.1, "swelling over the perfect crystal with as many sites, % by volume (unsure by 0.5 points or more)": -0.2, "the largest principal strain of any cell against the perfect crystal, at equal volumes, % (unsure by up to 2 points)": 0.2, "rms move of the atoms from their sites, Å": 0.03, "shortest and typical distance from an atom of the first element to the nearest of the second, Å": {"N–N": [3.13, 3.15], "N–Hf": [2.17, 2.22], "Hf–Hf": [3.06, 3.13]}}, "the first cell": {"vectors, Å": [[6.723, -8.976, 6.73], [-11.206, -6.731, 0.002], [4.486, -6.733, -11.222]], "atoms, Å": [["N", -2.25, -17.95, -4.47], ["N", -2.25, -8.99, -8.99], ["N", 8.95, -13.46, -2.24], ["N", 0.01, -17.94, -2.25], ["N", 2.24, -11.21, -6.74], ["N", 4.49, -8.98, -6.73], ["N", -4.48, -13.46, -6.73], ["N", 0.02, -15.72, -4.48], ["N", 2.25, -13.46, -4.5], ["N", 4.49, -11.21, -4.48], ["N", -4.5, -15.71, -4.49], ["N", 2.24, -15.71, -2.24], ["N", 4.47, -13.45, -2.25], ["N", 6.73, -11.22, -2.24], ["N", -2.24, -15.71, -2.24], ["N", -4.47, -8.97, -6.72], ["N", 4.48, -15.71, 0.0], ["N", 6.72, -13.45, 0.02], ["N", -2.25, -17.94, -0.01], ["N", -2.24, -11.22, -6.74], ["N", 0.0, -8.99, -6.72], ["N", 2.24, -6.74, -6.74], ["N", -2.25, -13.45, -4.48], ["N", 0.0, -11.22, -4.49], ["N", 2.24, -8.99, -4.5], ["N", 4.5, -6.73, -4.48], ["N", -4.48, -11.22, -4.49], ["N", 0.0, -13.48, -2.26], ["N", 2.25, -11.21, -2.25], ["N", 4.49, -8.99, -2.25], ["N", -4.48, -13.46, -2.24], ["N", 0.0, -15.71, 0.0], ["N", 2.26, -13.48, 0.02], ["N", 4.48, -11.22, 0.0], ["N", -4.49, -15.71, 0.01], ["N", -4.49, -6.73, -4.5], ["N", 4.49, -13.47, 2.23], ["N", 6.73, -11.22, 2.24], ["N", -2.25, -15.71, 2.23], ["N", -2.24, -8.99, -4.5], ["N", 0.0, -6.73, -4.5], ["N", 2.23, -4.48, -4.49], ["N", -6.72, -8.97, -4.46], ["N", -2.25, -11.21, -2.25], ["N", 0.0, -8.99, -2.28], ["N", -6.72, -11.21, -2.23], ["N", -2.25, -13.47, 0.0], ["N", 2.25, -8.98, 0.01], ["N", 4.5, -6.73, 0.01], ["N", -4.47, -11.21, 0.0], ["N", 0.01, -13.48, 2.26], ["N", 2.25, -11.22, 2.25], ["N", 4.48, -8.98, 2.22], ["N", -4.47, -13.46, 2.23], ["N", -6.74, -6.73, -2.24], ["N", 2.23, -13.47, 4.47], ["N", -4.47, -15.72, 4.48], ["N", -4.49, -8.99, -2.26], ["N", 0.0, -4.48, -2.26], ["N", -8.97, -8.98, -2.24], ["N", -2.24, -8.99, 0.01], ["N", 2.25, -4.47, 0.02], ["N", -6.72, -8.99, -0.01], ["N", -2.25, -11.22, 2.26], ["N", 2.25, -6.72, 2.25], ["N", -6.72, -11.21, 2.23], ["N", -2.23, -13.46, 4.47], ["N", 0.0, -11.23, 4.49], ["N", 2.24, -8.98, 4.48], ["N", 0.02, -17.94, -6.74], ["N", -6.73, -4.48, 0.0], ["N", 6.72, -17.96, -4.49], ["N", 8.97, -15.72, -4.47], ["N", -2.23, -4.47, 0.02], ["N", 0.0, -2.24, 0.01], ["N", -8.97, -6.74, 0.0], ["N", -4.47, -8.99, 2.24], ["N", -2.25, -6.73, 2.27], ["N", 0.01, -4.48, 2.25], ["N", -4.48, -15.7, -8.97], ["N", 2.23, -15.72, -6.74], ["N", 4.48, -13.45, -6.72], ["N", 6.72, -11.21, -6.74], ["N", 2.25, -17.94, -4.49], ["N", 4.48, -15.71, -4.48], ["N", 6.72, -13.46, -4.49], ["N", -2.26, -13.45, -8.98], ["N", 0.01, -11.22, -8.97], ["N", 2.25, -8.99, -8.98], ["N", 4.5, -6.75, -8.99], ["N", -4.47, -11.22, -8.98], ["N", 0.02, -13.45, -6.72], ["Hf", 6.69, -13.47, -6.74], ["Hf", 2.27, -20.19, -4.49], ["Hf", 4.5, -17.95, -4.49], ["Hf", 6.76, -15.7, -4.55], ["Hf", 8.92, -13.47, -4.47], ["Hf", 0.0, -13.47, -8.93], ["Hf", 2.25, -11.25, -9.02], ["Hf", 4.48, -8.98, -8.99], ["Hf", -2.23, -17.96, -6.72], ["Hf", 0.03, -15.71, -6.74], ["Hf", 2.25, -13.48, -6.75], ["Hf", 4.5, -11.23, -6.73], ["Hf", -0.03, -17.93, -4.52], ["Hf", 2.23, -15.72, -4.48], ["Hf", 4.5, -13.48, -4.48], ["Hf", 6.76, -11.23, -4.51], ["Hf", -0.01, -20.2, -2.25], ["Hf", 2.23, -17.98, -2.25], ["Hf", 4.46, -15.7, -2.25], ["Hf", 6.73, -13.43, -2.25], ["Hf", -4.49, -13.44, -8.97], ["Hf", -2.24, -11.23, -8.99], ["Hf", 0.01, -9.01, -8.99], ["Hf", 2.3, -6.7, -8.99], ["Hf", -4.5, -15.7, -6.73], ["Hf", -2.24, -13.43, -6.75], ["Hf", 0.0, -11.22, -6.75], ["Hf", 2.23, -8.95, -6.74], ["Hf", 4.48, -6.76, -6.72], ["Hf", -2.24, -15.71, -4.45], ["Hf", -0.01, -13.48, -4.49], ["Hf", 2.23, -11.21, -4.47], ["Hf", 4.48, -8.94, -4.48], ["Hf", -2.21, -17.99, -2.25], ["Hf", -0.01, -15.71, -2.25], ["Hf", 2.23, -13.45, -2.23], ["Hf", 4.47, -11.22, -2.24], ["Hf", 0.0, -17.94, 0.01], ["Hf", 2.25, -15.71, 0.0], ["Hf", 4.48, -13.48, -0.01], ["Hf", 6.74, -11.23, 0.01], ["Hf", -4.46, -11.22, -6.73], ["Hf", -2.24, -8.97, -6.75], ["Hf", 0.01, -6.72, -6.71], ["Hf", 2.21, -4.5, -6.73], ["Hf", -4.48, -13.46, -4.5], ["Hf", -2.24, -11.21, -4.48], ["Hf", 0.0, -8.95, -4.47], ["Hf", 2.26, -6.72, -4.54], ["Hf", -4.48, -15.7, -2.27], ["Hf", -2.22, -13.45, -2.24], ["Hf", 0.01, -11.22, -2.27], ["Hf", 2.22, -9.0, -2.22], ["Hf", 4.51, -6.74, -2.26], ["Hf", -2.24, -15.71, 0.0], ["Hf", 0.0, -13.49, -0.01], ["Hf", 2.25, -11.21, 0.01], ["Hf", 4.45, -8.96, -0.01], ["Hf", -2.24, -17.97, 2.24], ["Hf", 0.01, -15.71, 2.25], ["Hf", 2.25, -13.45, 2.26], ["Hf", 4.47, -11.23, 2.22], ["Hf", -6.73, -11.23, -4.43], ["Hf", -4.47, -8.98, -4.48], ["Hf", -2.25, -6.74, -4.53], ["Hf", 0.0, -4.51, -4.45], ["Hf", -4.48, -11.2, -2.26], ["Hf", -2.23, -8.99, -2.2], ["Hf", 0.0, -6.73, -2.26], ["Hf", 2.23, -4.47, -2.24], ["Hf", -4.47, -13.47, 0.01], ["Hf", -2.23, -11.2, 0.01], ["Hf", 0.01, -8.93, -0.06], ["Hf", 2.26, -6.73, 0.03], ["Hf", -4.51, -15.7, 2.28], ["Hf", -2.23, -13.45, 2.24], ["Hf", 0.01, -11.25, 2.26], ["Hf", 2.28, -8.97, 2.25], ["Hf", 4.47, -6.73, 2.22], ["Hf", -2.26, -15.68, 4.49], ["Hf", 0.02, -13.47, 4.49], ["Hf", 2.22, -11.22, 4.49], ["Hf", 4.49, -8.95, 4.51], ["Hf", -6.71, -8.97, -2.24], ["Hf", -4.5, -6.75, -2.27], ["Hf", -2.24, -4.54, -2.21], ["Hf", 0.01, -2.25, -2.25], ["Hf", -6.75, -11.22, 0.0], ["Hf", -4.46, -8.98, 0.0], ["Hf", -2.21, -6.74, 0.04], ["Hf", -0.01, -4.47, -0.04], ["Hf", -4.48, -11.21, 2.28], ["Hf", -2.27, -8.96, 2.2], ["Hf", 0.01, -6.7, 2.27], ["Hf", 2.25, -4.51, 2.25], ["Hf", -4.47, -13.46, 4.44], ["Hf", -2.25, -11.23, 4.48], ["Hf", 0.01, -8.97, 4.54], ["Hf", -8.96, -8.98, 0.02], ["Hf", -6.76, -6.74, 0.02], ["Hf", -4.45, -4.46, -0.02], ["Hf", -2.26, -2.24, 0.03], ["Hf", 6.69, -8.99, 6.69], ["Hf", -6.71, -8.96, 2.2]]}, "run_times": ["relaxations with the learned potential PET-MAD, and not DFT, 4 runs (196 to 208 atoms): 17 to 27 s each on 4 vCPUs (AMD EPYC, Intel Xeon).", "PBEsol relaxation, in VASP, 4 runs (196 to 208 atoms): 1,002 to 1,847 s each on 32 vCPUs (AMD EPYC, Intel Xeon).", "r²SCAN single point with optical matrix elements, in VASP, 6 runs (196 to 208 atoms): 1,180 to 2,847 s each on 32 vCPUs (AMD EPYC, Intel Xeon).", "PBEsol single point with optical matrix elements, in VASP, 6 runs (196 to 208 atoms): 1,209 to 2,140 s each on 32 vCPUs (AMD EPYC, Intel Xeon).", "LDA single point with optical matrix elements, in VASP, 6 runs (196 to 208 atoms): 987 to 2,125 s each on 32 vCPUs (AMD EPYC, Intel Xeon)."]}